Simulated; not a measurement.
{"formula": "TlPuSe2", "space_group": "R-3m", "property": "effective masses", "method": {"name": "r²SCAN+rVV10 without spin–orbit coupling or phonons, as the bare bands' conductivity masses, averaged over each edge's carriers at 300 K", "program": "The DFT code and BoltzTraP2 26.3.1", "known_error": "We have no test on magnets or on bands as narrow as its electrons', whose masses depend strongly on the functional, and whose real carriers often hop as small polarons."}, "notes": ["A carrier's mass is the harmonic mean over directions.", "The distance to the next band is the least at one k-point, among the states within 0.1 eV of the edge.", "The masses are averaged over magnetic domains.", "The moments are held in their order, which a real crystal may have lost at 300 K. Another order, even of nearly the same energy, can halve or double a heavy mass.", "Values are capped at 50 mₑ. A heavier mass is only rough, and the interpolation's noise can make it far too light.", "In reality an actinide's 5f bands are much changed by spin–orbit coupling and by correlation, which are left out, so the figures for any edge that is made of them are only a rough guide.", "The remaining notes are on the crystal's structure and ground state.", "A partly filled 5f shell has several states in r²SCAN, and a calculation can end in one that is up to 0.1 eV per atom above the lowest, with another gap and another ranking of the magnetic orders.", "r²SCAN puts the filled 5f levels of plutonium too high and the empty ones too low, so the real gap may be much wider than r²SCAN's.", "r²SCAN+rVV10 can choose the wrong magnetic order, or give one to a crystal that really has none."], "caution": "Some of these results are doubtful; see the notes after them.", "structure": {"cell": {"a": 4.265, "c": 22.781}, "sites": [["Tl", "3a", 0, 0, 0], ["Pu", "3b", 0, 0, 0.5], ["Se", "6c", 0, 0, 0.2362]], "relaxed_in": "r²SCAN+rVV10", "starting_structure": "a calculated one from the Alexandria database"}, "values": {"electron_mass_mₑ": 12, "electron_masses_by_direction_mₑ": {"in the ab plane": 7.9, "along c": "over 50"}, "electron_density_of_states_mass_mₑ": 17, "effective_density_of_conduction_states_at_300_K_per_cm3": 1.7e+21, "distance_to_the_next_conduction_band_of_its_spin_eV": 0.0, "hole_mass_mₑ": 0.66, "hole_masses_by_direction_mₑ": {"in the ab plane": 0.44, "along c": "over 50"}, "hole_density_of_states_mass_mₑ": 1.1, "effective_density_of_valence_states_at_300_K_per_cm3": 3e+19, "distance_to_the_next_valence_band_of_its_spin_eV": 0.52}, "ground_state": {"method": "r²SCAN+rVV10", "program": "dft", "energy_above_hull_meV_per_atom": 0, "magnetic_order": "antiferromagnetic"}, "repeats": [{"of": "a calculation of effective masses", "report": ["It gave no result. The electrons settled in another state when the bands were calculated."]}], "notes_on_the_results": {"notes": ["Electrons: 7.89 mₑ in the ab plane and 410 along c, with a harmonic mean of 11.7. Their density-of-states mass, with all bands and valleys, is 16.9 mₑ. At the edge's own wavevector, the next band of its spin lies 0.09 eV higher. Among the states within 0.1 eV of the edge, that vertical distance falls to zero.", "Holes: 0.44 mₑ in the ab plane and 300 along c, with a harmonic mean of 0.66. Their density-of-states mass, with all bands and valleys, is 1.13 mₑ. At the edge's own wavevector, the next band of its spin lies 0.62 eV lower. Among the states within 0.1 eV of the edge, that vertical distance falls to about 0.52 eV.", "The gap of these bands, 0.32 eV, is well under HSE06's, 1.88, so their edges may be other states than the real ones, or have other shapes.", "The magnetic cell is twice as large as the crystal's primitive cell. That folds the bands, so the next band can be the same one, brought from another wavevector.", "The remaining notes are on the crystal's structure and ground state.", "The ground state's moments on plutonium are the spins alone, without the orbital moments that spin–orbit coupling brings. The real moments on plutonium, and their order, may be quite different, or they may vanish.", "A distortion to a lower symmetry strains the crystal by up to 0.9%, which is averaged out in the structure that is given."]}, "run_times": {"this_property": ["r²SCAN+rVV10 single point with band energies, 6 runs (8 atoms, 162 k-points, spin-polarised): from 33 s (bands at 1 k-point) to 87 s (bands at 308 k-points) on 16 vCPUs (Intel Xeon), summing to 6.2 min.", "BoltzTraP2, band interpolation and Boltzmann transport (8 atoms, 8 bands, 549 irreducible k-points): 9 s on 4 vCPUs (AMD EPYC).", "Together these used 1.7 vCPU-hours."]}}